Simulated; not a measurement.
{"film": "TiSi2", "face": "C49-TiSi₂(021)", "precursor": "Ti(CH3)Cl3", "co_reactants": ["SiH4"], "about": "A calculated cycle of thermal atomic layer deposition (ALD), in growth on one face of the film itself, so it says nothing of nucleation on another material. Its values are calculated, and use a measurement only where they say so. The precursor and the process may never have been tried, and volatility wasn't calculated. * marks an adsorbed species, (g) a gas and (s) a solid. Formulas show which atoms are joined, and no multiple bonds.", "caveat": "In rev-vdW-DF2's tests of this slab with Cl, CO and an adatom, a finer k-mesh than the energies' moved an energy of adsorption by up to 0.010 eV (0.7%), a wider cell (where the site was the same) by 0.01 eV (0.8%), and more held layers by 0.04 eV (3.3%), where the percentages are of those energies' mean size. By rev-vdW-DF2's static energies this ending would take up more Si even at the film's Si-poor limit, so a lone fragment here binds to a face that would probably be partly covered. The solid TiSi2 of a cycle's reactions is the usual form, against which this one's static energy is -0.015 eV an atom in rev-vdW-DF2. The film is taken to be this form of the crystal, though it may grow in another, or be amorphous.", "series": ["Thermal ALD on C49-TiSi₂(021) with SiH4, in which the metal's precursor changes", "Thermal ALD on C49-TiSi₂(021) from Ti(CH3)Cl3, in which the co-reactant changes", "Thermal ALD from Ti(CH3)Cl3 and SiH4, in which the film or its face changes"], "conditions": "Ti(CH3)Cl3 at 10 Pa for 2 s, then SiH4 at 100 Pa for 10 s, each followed by 5 s in vacuum.", "method": {"slab": "The slab was cut from the crystal at rev-vdW-DF2's lattice (a = 3.537, b = 13.585, c = 3.572 Å), and is 8.6 Å thick, with its lowest 56% of atoms held and Si outermost. In rev-vdW-DF2 it had the lowest surface energy, by only 0.1%, of 34 endings of 9 low-index faces that aren't polar, each in its smallest cell, at chemical potentials midway between those of the film's equilibria with its two neighbouring solids.", "dft": "Plane-wave PAW DFT in our DFT code. Each adsorbed fragment and each step was calculated alone on a slab about 11 to 14 Å wide. Learned potentials proposed poses and paths, and rev-vdW-DF2 gave the structures and the adsorbates' harmonic vibrations. r²SCAN+rVV10, optB88-vdW and RPBE are single points on those. optB88-vdW is close kin to rev-vdW-DF2, so their agreement shows little. RPBE has no dispersion, and can leave a molecule unbound on those structures, which acts as a false barrier to its landing, so its kinetics means little for bulky precursors.", "network": "The steps were listed by rule: the loss of each ligand, the scissions of small fragments, chosen transfers of H and of ligands, and the ways to volatile products. A step outside that list may be faster. A metal complex or silane that any of our cycles doses is taken only in the pose in which it lands, even where a step makes it on the face. Some have a form that is lower by 0.2 to about 2 eV, so such a step can be far too slow. No step here joins C* to C2*, which can matter. ", "rates": "Harmonic transition-state theory, on the adsorbates' own modes less a saddle's lowest, with those under 50 cm⁻¹ raised to that, and ideal gases with their full entropy. There's no tunnelling, and equivalent paths count once. Diffusion and a molecule's landing in its adsorbed state are assumed to have no barrier. An atom joins or leaves a solid, with no barrier, as a bare adatom. On a flat face a lone one usually lies well above the solid, so the last ligand may leave more easily at a real step or island. A metal atom can also do so with one of the face's O, as at a kink, and in a further run with one halogen. Either can give etching, which may or may not be real. Where DFT's layers of a compound film's own elements, or of Al or Zn, gather into islands, atoms also pass straight between those and the solids, which can speed etching as well as growth, though a step's values are a lone adatom's. Other atoms first have to leave theirs.", "simulation": "Our own mean-field rate equations, with 15 sites a nm² and nothing fitted to measurements, ran from the clean face for up to 100 cycles. Residues can go on building up for thousands, so even a growth that isn't marked as still changing may later fall, or stop. By-products never return, one with a metal, Si or B but no C or H leaves no faster than its vapour pressure in that functional allows (where it isn't also a reactant, and the calculated solids and 100 Pa of O2 can make it up; RPBE's is often many powers of ten above the others', and can give false etching), and the face keeps its structure. In a cycle, residues stay on top and block the face, and a solid that their chemical potentials favour is only noted. The precursor was also run by itself, on the steps that all its cycles on this face share, and once more with its metal's carbides, nitrides, oxides and phosphides free to grow and one atomic layer of the film within reach. Any carbon of its own can also become graphite, with no barrier, in a third such run, and in no other. In those three its own O, and its N except on a nitride, are crowded as its other fragments are. No other solid has a surface of its own, so the model can miss the growth of an oxide that ends a real window. The cycles ended sooner only where they repeated exactly, or were very slow to integrate. Any others are marked as still changing if their deposit varied by over 5% plus 0.005 atoms a nm² in the last 30, unless they swing. A swing's mean can depend on the time steps. The metal and each calculated compound of the film's two elements can grow, with no barrier to nucleation or to mixing, though a bare metal atom reaches a compound only through its pure solid, and one atomic layer of the earlier film can react in each cycle, or in the whole of a reactant's run by itself. Many windows rest on that depth. Si or B that nothing takes up stays adsorbed, so its dose limits itself by assumption. Bare foreign adatoms that are under 1e-20 a site name no solid, unless the face also holds islands of them, or bare carbon chains.", "crowding": "A fragment's binding weakens as in DFT's layers of it, or of one with the same two or more atoms other than H, and steeply beyond the densest, which a small cell can make too sharp for a large ligand. Any other, and NH3, is raised by the layer's spreading pressure times its van der Waals footprint, and if it's volatile by at most its binding. Any attraction in DFT's layers is left out, unless single atoms gather into islands. A gas with a calculated vapour pressure counts as volatile above 1e-4 Pa, a sharp switch that can itself start or stop the growth. Only this cycle's own layers lend their curves, so another cycle on this face may crowd the same fragment differently. A molecule that may lie on top of the layer takes almost no room, so one that evaporates slowly can pile up past a layer. A metal complex's saddle is raised as its reactants are, and any other by the mean of its two sides. There are no hydrogen bonds between unlike species, so NH3 and H2O are hindered too much. In 5678 of our rev-vdW-DF2 calculations of a fragment or a saddle in a layer of another, made after this rule was chosen, the mean rise was 0.52 eV, and 0.80 eV by this rule, whose mean error was 0.50 eV (77% of the rises' mean size). 40% of those layers were of O, CO, Cl or F, and 75% on pure metals. A full layer can jam, since a step's products need their whole size in it, which can give a false lack of growth. Growth can be very sensitive to those sizes: making one residue 7% smaller cut one cycle's a hundredfold, and giving fragments that differ only in H their own sizes, in place of one, moved some onsets by over 200 K, in several functionals alike. The model also assumes that H crowds only H, that bare metal atoms crowd only each other, that a co-reactant's own O, N, halogen, Si, B, Al or Zn species crowd only each other (but for O beside a halide or oxide precursor), and that all the rest crowd each other. In DFT's layers those groups do crowd each other. The assumption stands in for a real layer's defects and for reactions on top of it, so the groups' amounts can add up to more than a real face holds. One further run has a single group."}, "checks_against_measurements": ["This model missed our pass mark against published processes (70% of each outcome right, and temperatures within 50 K, better than guessing their median and 75% in order). So did an earlier version, whose cases guided its changes. It ran at its own doses, on flat faces, and is fitted to no case, but wasn't built blind to any. Growth counted, self-limited or not, at any temperature that the paper tried, unless one foreign solid stayed favoured. The figures are rev-vdW-DF2's. Its new cases are too few for a pass. Of 6 processes that grew the metal, it grew it in 3, but all of those are just old cases with one more dose. In 6 that grew an oxide or a nitride, it grew no metal, but nothing else either. For 7 precursors, its temperatures of decomposition were a mean 219 K from the published ones (42% of the absolute temperature; +162 K with its sign), or 120 K (23%; +40 K) if their carbon can become graphite, against 85 K for guessing their median. Many of the published ones are only upper bounds, and one is disputed. On the old cases, which are no test of the changes, it grew the metal in 19 of the 24 that did (RPBE in 4, and rev-vdW-DF2 in 2 if every adsorbate crowds every other), and wrongly in 3 of the 11 that didn't. It was off by 78 K (16%; +58 K) in 18 lowest reported temperatures of growth, against 47 K for guessing, and by 267 K (50%; +255 K) in 8 of decomposition, or 126 K (24%; +37 K) with graphite, against 86 K. Temperatures outside 50 to 650 °C count as those ends, and without graphite 9 of the 15 precursors didn't decompose below 650 °C. Most of the processes that grew the metal burn the ligands of Ru, Rh or Ir, and none confirms the model's growth from a chloride, or of a silicide or an aluminide.", "The model also missed our pass mark on published processes for Co, Cu, Ni, Pt, W and four nitrides, with no silicide or aluminide among them. They were listed beforehand, but the model was then changed after runs on closely related cycles, and a few weren't calculated. In rev-vdW-DF2 it grew the metal in 13 of 15 that did (7 if every adsorbate crowds every other, and 4 in RPBE), though two of those were only a Cu precursor's own decomposition. The count stayed at 13 until more of nitrogen's steps were added, which made it 14, but that came after these results had been seen, so the gain is no test. It grew the metal in just 2 of 12 more that had been set aside as poorer tests. It grew a conducting nitride in 2 of 10 that did, and only from 450 °C. Of 28 that gave an oxide, another nitride or nothing, it wrongly grew the conductor in 11 (4 with that crowding), and nothing in 14. With O₂ or O₃ as the only co-reactant, all 12 processes of Co, Cu, Ni and W really gave oxides, but it gave the metal in 7. It was off by a mean 122 K (23% of the absolute temperature; +89 K with its sign) in 11 lowest reported temperatures of growth, most of all on the nitrides, against 79 K for guessing their median. In 11 temperatures of decomposition, many only bounds and none on Cu or Ni, it was off by 264 K (51%; +264 K), or 135 K (26%; +84 K) with graphite, against 66 K. Those figures count as 650 °C the 2 that didn't grow below that, and the 7 that didn't decompose (1 with graphite).", "Against the tabulated enthalpies of 26 whole reactions of 12 precursors (halides, carbonyls and RuO₄), for each molecule of precursor, the mean absolute error was 1.57 eV (47% of the mean size) in rev-vdW-DF2, 1.59 (47%) in r²SCAN+rVV10, 1.94 (57%) in optB88-vdW and 1.76 (52%) in RPBE. Every one was too far uphill in every method, so the methods' spread doesn't show this error. VASP repeated three of them in all but RPBE, and was a further 0.05 to 0.36 eV uphill (2% to 13% of the error). In rev-vdW-DF2, 93 differences between them of over 0.3 eV (5.1 on average) were 15% off, and 95% had the right sign. So rev-vdW-DF2 missed our pass mark (0.5 eV and 15%). For 3 that burn two precursors' ligands, the mean absolute error was 5.53 eV (8.9% of the mean size) in rev-vdW-DF2, 4.46 (7.1%) in r²SCAN+rVV10, 5.67 (9.1%) in optB88-vdW and 4.88 (7.8%) in RPBE. So rev-vdW-DF2 missed our pass mark (the same).", "Against 15 barriers of small molecules on Ru, Rh, Ir and NiAl, derived from measurements (three are those of functionals that match molecular beams, one of them RPBE), the mean absolute error was 0.41 eV (46% of the mean size) in rev-vdW-DF2, 0.50 (55%) in r²SCAN+rVV10, 0.35 (39%) in optB88-vdW and 0.16 (18%) in RPBE. On average rev-vdW-DF2 put the 7 from the gas 0.56 eV (77%) too low, the 5 splittings on the surface 0.29 eV (31%) too low and the 3 recombinations 0.28 eV (22%) too high. In rev-vdW-DF2, 29 differences between them of over 0.2 eV (0.87 on average) were 58% off, and 86% had the right sign. So rev-vdW-DF2 missed our pass mark (0.2 eV and 25%, with differences under 50% off and 85% right in sign). RPBE met it. Trends between faces are barely tested. No measured case had a halogen, a precursor or a large ligand, or was on Mo or a silicide.", "Against 9 binding energies of H, O and small molecules on Ru, Rh and Ir, derived from measurements, the mean absolute error was 0.33 eV (29% of the mean size) in rev-vdW-DF2, 0.49 (43%) in r²SCAN+rVV10, 0.33 (29%) in optB88-vdW and 0.29 (25%) in RPBE. In rev-vdW-DF2, all of them were too strong. RPBE's error is mostly that of NH₃ and two alkanes, which it binds too weakly or not at all. In rev-vdW-DF2, 7 differences between them of over 0.2 eV (0.61 on average) were 25% off, and 100% had the right sign. So rev-vdW-DF2 missed our pass mark (0.2 eV and 25%, with differences under 50% off and 85% right in sign). Trends between faces are barely tested. No measured case had a halogen, a precursor or a large ligand, or was on Mo or a compound."], "this_network": {"fragments": 51, "steps": {"with a saddle": 77, "with no saddle on their lowest proposed path": 1, "with an estimated top": 2, "dropped, since a fragment of theirs falls apart by itself": 1}, "layers": 12}, "how_steps_are_given": "Each functional's list is the reaction energy and the barrier (electronic, in eV), and log10 of the rate constant per second at 200, 300 and 400 °C. All are for the bare face, and count from reactants that lie apart, so crowding changes them. A rate is the constant times each reactant's coverage, and a landing's is for one site at its dose's pressure. The bonds and the prefactor are rev-vdW-DF2's, and the prefactor goes with the electronic barrier at 300 °C. The lists of fastest steps rank only scissions, chosen transfers and desorption, and not additions or most other reverse steps, which may be faster.", "cycle": {"simulation": "rev-vdW-DF2's at 500 °C", "outcome": "self-limited growth, with solid C favoured", "its last cycle's balance for each Ti atom, to two figures, without traces but with side reactions, which an endless supply of gas can make huge": "1.6 Ti(CH3)Cl3(g) + 3.4 SiH4(g) → TiSi2(s) + 0.16 TiCl4(g) + 0.41 TiCl3(g) + 1.4 SiCl2(g) + 0.78 C2H2(g) + 8.4 H2(g)", "route": "One closed route along that cycle's net flows, for one unit of TiSi2. Others run beside it, so its net reaction needn't be the balance.", "net": {"reaction": "Ti(CH3)Cl3(g) + 7/2 SiH4(g) → TiSi2(s) + 3/2 SiCl2(g) + 1/2 C2H2(g) + 8 H2(g)", "electronic energy, and free energy at 200, 300 and 400 °C with each gas at 1 bar, in eV": {"rev-vdW-DF2": [2.8, -0.58, -1.2, -1.83], "r²SCAN+rVV10": [3.7, 0.32, -0.3, -0.93], "optB88-vdW": [3.32, -0.07, -0.68, -1.31], "RPBE": [3.4, 0.01, -0.6, -1.23]}, "agreement": "The functionals agree on the sign at 300 °C, where they differ by up to 0.90 eV, or 129% of its mean size.", "by_other_methods": {"about": "Enthalpy at 298 K, partly from measurement. The gases and the solid's free atoms are in each method, in Gaussians, with rev-vdW-DF2's vibrations. The atoms condense by their elements' measured enthalpies of sublimation (CRC Handbook, 2000), and a compound forms from its elements in rev-vdW-DF2. It has no spin–orbit coupling, whose lowering of a heavy atom would put deposition further downhill. No rate or simulation uses it. Against the tabulated enthalpies of 12 reductions of gaseous halides and oxides by H₂, the mean absolute error was 0.46 eV (20% of the mean size) in ωB97M-V, 0.55 (23%) in ωB97M(2) and 0.35 (15%) in CCSD(T). So ωB97M-V missed our pass mark (0.5 eV and 15%). On the 26 reactions by which the slabs' methods were checked, the mean absolute error was 0.72 eV (21% of the mean size) in ωB97M-V, 0.85 (25%) in ωB97M(2) and 0.32 (9.4%) in CCSD(T). On the 3 that burn ligands, the mean absolute error was 1.68 eV (2.7% of the mean size) in ωB97M-V, 1.68 (2.7%) in ωB97M(2) and 0.32 (2.1%) in CCSD(T) (on the 1 that gave a value). No scored case had Rh or Ir.", "enthalpy_at_25_°C_eV": {"CCSD(T)": 2.26, "ωB97M-V": 1.93, "ωB97M(2)": 2.32}}}, "doses": [{"dose": "Ti(CH3)Cl3", "sum": "Ti(CH3)Cl3(g) + 7/2 Si* → TiSi2(s) + 3/2 SiCl2(g) + 3/2 H2(g) + 1/2 C2*", "steps": [{"step": "Ti(CH3)Cl3(g) → Ti(CH3)Cl3*", "rev-vdW-DF2": [-0.45, 0.0, 3.8, 3.8, 3.7], "r²SCAN+rVV10": [-0.47, 0.0, 3.8, 3.8, 3.7], "optB88-vdW": [-0.57, 0.0, 3.8, 3.8, 3.7], "RPBE": [0.28, 0.28, -3.0, -2.2, -1.6]}, {"step": "Ti(CH3)Cl3* → Ti(CH3)Cl2* + Cl*", "note": "Its top is the highest of several saddles.", "rev-vdW-DF2": [-1.47, 0.13, 10.9, 11.1, 11.3], "r²SCAN+rVV10": [-1.61, 0.14, 10.8, 11.0, 11.2], "optB88-vdW": [-1.28, 0.14, 10.8, 11.0, 11.2], "RPBE": [-0.46, 0.36, 8.4, 9.1, 9.5], "bonds_at_the_saddle": "Ti–Cl 2.25 Å", "log10_prefactor": 12.2}, {"step": "Ti(CH3)Cl2* → TiCl2* + CH3*", "rev-vdW-DF2": [-0.71, 0.25, 10.7, 11.1, 11.4], "r²SCAN+rVV10": [-0.74, 0.27, 10.4, 10.9, 11.2], "optB88-vdW": [-0.63, 0.23, 10.8, 11.2, 11.5], "RPBE": [-0.91, 0.0, 13.0, 13.1, 13.1], "bonds_at_the_saddle": "Ti–C 3.02 Å", "log10_prefactor": 13.3}, {"step": "TiCl2* → TiCl* + Cl*", "rev-vdW-DF2": [-0.32, 0.29, 9.6, 10.2, 10.5], "r²SCAN+rVV10": [-0.4, 0.14, 11.2, 11.5, 11.7], "optB88-vdW": [-0.3, 0.27, 9.9, 10.4, 10.7], "RPBE": [-0.35, 0.02, 12.5, 12.6, 12.6], "bonds_at_the_saddle": "Ti–Cl 3.16 Å", "log10_prefactor": 12.7}, {"step": "TiCl* → Ti* + Cl*", "rev-vdW-DF2": [0.67, 1.21, -0.9, 1.4, 2.9], "r²SCAN+rVV10": [0.66, 1.35, -2.4, 0.1, 1.9], "optB88-vdW": [0.74, 1.2, -0.8, 1.4, 3.0], "RPBE": [0.89, 1.53, -4.3, -1.5, 0.5], "bonds_at_the_saddle": "Ti–Cl 2.95 Å", "log10_prefactor": 12.0}, {"step": "CH3* → CH2* + H*", "rev-vdW-DF2": [0.42, 0.92, 4.4, 5.9, 6.9], "r²SCAN+rVV10": [0.42, 1.0, 3.5, 5.1, 6.3], "optB88-vdW": [0.41, 0.94, 4.1, 5.7, 6.7], "RPBE": [0.51, 1.01, 3.4, 5.1, 6.2], "bonds_at_the_saddle": "C–H 1.79 Å", "log10_prefactor": 13.9}, {"step": "CH2* → CH* + H*", "rev-vdW-DF2": [-0.33, 0.75, 6.2, 7.3, 8.2], "r²SCAN+rVV10": [-0.45, 0.84, 5.2, 6.6, 7.5], "optB88-vdW": [-0.29, 0.82, 5.4, 6.8, 7.7], "RPBE": [-0.23, 0.87, 4.9, 6.3, 7.3], "bonds_at_the_saddle": "C–H 1.64 Å", "log10_prefactor": 14.0}, {"step": "Cl* + Si* → SiCl*", "times": "3/2", "rev-vdW-DF2": [0.18, 0.89, 3.2, 4.9, 6.0], "r²SCAN+rVV10": [0.22, 1.03, 1.7, 3.6, 4.9], "optB88-vdW": [0.23, 0.97, 2.3, 4.1, 5.4], "RPBE": [-0.05, 0.72, 5.0, 6.3, 7.2], "bonds_at_the_saddle": "Si–Cl 2.57 Å", "log10_prefactor": 12.7}, {"step": "SiCl* + Cl* → SiCl2*", "times": "3/2", "rev-vdW-DF2": [0.72, 1.12, 0.7, 2.8, 4.3], "r²SCAN+rVV10": [0.73, 1.32, -1.5, 1.0, 2.7], "optB88-vdW": [0.6, 1.06, 1.4, 3.3, 4.7], "RPBE": [0.56, 1.22, -0.4, 1.9, 3.5], "bonds_at_the_saddle": "Si–Cl 2.38 Å", "log10_prefactor": 12.6}, {"step": "SiCl2* → SiCl2(g)", "times": "3/2", "rev-vdW-DF2": [2.13, 2.13, -4.8, -1.1, 1.5], "r²SCAN+rVV10": [2.53, 2.53, -9.1, -4.6, -1.5], "optB88-vdW": [2.08, 2.08, -4.3, -0.7, 1.9], "RPBE": [1.49, 1.49, 2.0, 4.5, 6.3], "log10_prefactor": 17.6}, {"step": "Ti* → Ti(s)", "reaction_energy_eV": {"rev-vdW-DF2": 0.47, "r²SCAN+rVV10": 0.6, "optB88-vdW": 0.43, "RPBE": 0.49}}, {"step": "1/2 Ti(s) + Si* → 1/2 TiSi2(s)", "times": "2", "reaction_energy_eV": {"rev-vdW-DF2": -0.81, "r²SCAN+rVV10": -0.82, "optB88-vdW": -0.71, "RPBE": -0.78}}, {"step": "2 H* → H2*", "times": "3/2", "note": "Its top is the highest of several saddles.", "rev-vdW-DF2": [0.77, 0.95, 3.6, 5.5, 6.8], "r²SCAN+rVV10": [0.99, 1.16, 1.5, 3.7, 5.3], "optB88-vdW": [0.72, 0.92, 4.0, 5.9, 7.1], "RPBE": [0.57, 0.84, 4.9, 6.5, 7.7], "bonds_at_the_saddle": "H–H 0.77 Å", "log10_prefactor": 13.9}, {"step": "H2* → H2(g)", "times": "3/2", "rev-vdW-DF2": [0.05, 0.05, 11.1, 11.0, 11.0], "r²SCAN+rVV10": [0.04, 0.04, 11.2, 11.1, 11.0], "optB88-vdW": [0.06, 0.06, 11.0, 10.9, 10.9], "RPBE": [-0.01, 0.0, 11.7, 11.5, 11.4], "log10_prefactor": 11.5}, {"step": "CHC* → C2* + H*", "rev-vdW-DF2": [0.37, 1.25, 1.1, 3.2, 4.7], "r²SCAN+rVV10": [0.26, 1.29, 0.8, 2.9, 4.5], "optB88-vdW": [0.4, 1.29, 0.8, 2.9, 4.5], "RPBE": [0.35, 1.34, 0.1, 2.4, 4.0], "bonds_at_the_saddle": "C–H 1.50 Å", "log10_prefactor": 14.2}, {"step": "C2* → 2 C*", "times": "1/2", "rev-vdW-DF2": [-0.84, 0.88, 4.4, 6.0, 7.1], "r²SCAN+rVV10": [-0.97, 0.98, 3.3, 5.1, 6.4], "optB88-vdW": [-0.97, 0.83, 4.9, 6.4, 7.5], "RPBE": [-0.67, 1.02, 2.9, 4.7, 6.0], "bonds_at_the_saddle": "C–C 1.94 Å", "log10_prefactor": 13.7}, {"step": "CH* + C* → CHC*", "rev-vdW-DF2": [0.67, 1.46, -2.6, 0.1, 2.0], "r²SCAN+rVV10": [0.9, 1.62, -4.4, -1.4, 0.7], "optB88-vdW": [0.71, 1.52, -3.3, -0.5, 1.5], "RPBE": [0.62, 1.4, -2.0, 0.6, 2.4], "bonds_at_the_saddle": "C–C 1.98 Å", "log10_prefactor": 12.9}]}, {"dose": "SiH4", "sum": "7/2 SiH4(g) + 1/2 C2* → 1/2 C2H2(g) + 13/2 H2(g) + 7/2 Si*", "steps": [{"step": "SiH4(g) → SiH4*", "times": "7/2", "rev-vdW-DF2": [-0.22, 0.0, 5.0, 4.8, 4.7], "r²SCAN+rVV10": [-0.21, 0.0, 4.9, 4.8, 4.7], "optB88-vdW": [-0.21, 0.0, 4.9, 4.7, 4.6], "RPBE": [0.32, 0.32, -0.7, 0.1, 0.7]}, {"step": "SiH4* → SiH3* + H*", "times": "7/2", "rev-vdW-DF2": [-1.15, 0.08, 12.1, 12.1, 12.1], "r²SCAN+rVV10": [-1.35, 0.06, 12.3, 12.3, 12.3], "optB88-vdW": [-1.08, 0.15, 11.4, 11.5, 11.6], "RPBE": [-1.04, 0.13, 11.5, 11.7, 11.8], "bonds_at_the_saddle": "Si–H 1.80 Å", "log10_prefactor": 12.8}, {"step": "SiH3* → SiH2* + H*", "times": "7/2", "rev-vdW-DF2": [-0.03, 0.55, 7.9, 8.8, 9.4], "r²SCAN+rVV10": [-0.17, 0.63, 7.0, 8.1, 8.9], "optB88-vdW": [0.05, 0.58, 7.6, 8.6, 9.2], "RPBE": [0.04, 0.59, 7.4, 8.4, 9.1], "bonds_at_the_saddle": "Si–H 2.31 Å", "log10_prefactor": 13.6}, {"step": "SiH2* → SiH* + H*", "times": "7/2", "rev-vdW-DF2": [-0.49, 0.2, 11.7, 12.0, 12.3], "r²SCAN+rVV10": [-0.51, 0.33, 10.4, 10.9, 11.3], "optB88-vdW": [-0.42, 0.29, 10.8, 11.3, 11.6], "RPBE": [-0.53, 0.17, 12.0, 12.3, 12.5], "bonds_at_the_saddle": "Si–H 2.15 Å", "log10_prefactor": 13.8}, {"step": "SiH* → Si* + H*", "times": "7/2", "rev-vdW-DF2": [0.02, 0.42, 8.8, 9.5, 10.0], "r²SCAN+rVV10": [-0.03, 0.46, 8.4, 9.2, 9.7], "optB88-vdW": [-0.03, 0.39, 9.2, 9.8, 10.2], "RPBE": [0.08, 0.49, 8.1, 8.9, 9.5], "bonds_at_the_saddle": "Si–H 2.14 Å", "log10_prefactor": 13.2}, {"step": "C2* + H* → CHC*", "times": "1/2", "rev-vdW-DF2": [-0.37, 0.89, 4.1, 5.8, 6.9], "r²SCAN+rVV10": [-0.26, 1.03, 2.7, 4.5, 5.9], "optB88-vdW": [-0.4, 0.88, 4.2, 5.8, 6.9], "RPBE": [-0.35, 0.99, 3.0, 4.9, 6.1], "bonds_at_the_saddle": "C–H 1.50 Å", "log10_prefactor": 13.6}, {"step": "CHC* + H* → C2H2*", "times": "1/2", "rev-vdW-DF2": [-0.1, 0.41, 8.8, 9.5, 10.0], "r²SCAN+rVV10": [-0.15, 0.45, 8.3, 9.1, 9.7], "optB88-vdW": [-0.12, 0.44, 8.4, 9.2, 9.7], "RPBE": [-0.25, 0.41, 8.7, 9.5, 10.0], "bonds_at_the_saddle": "C–H 1.56 Å", "log10_prefactor": 13.1}, {"step": "C2H2* → C2H2(g)", "times": "1/2", "rev-vdW-DF2": [2.42, 2.42, -7.8, -3.4, -0.4], "r²SCAN+rVV10": [2.62, 2.62, -9.9, -5.2, -1.9], "optB88-vdW": [2.34, 2.34, -6.9, -2.7, 0.2], "RPBE": [1.76, 1.76, -0.8, 2.3, 4.5], "log10_prefactor": 17.8}, {"step": "2 H* → H2*", "times": "13/2", "values": "as above"}, {"step": "H2* → H2(g)", "times": "13/2", "values": "as above"}]}]}, "competing_reactions": {"fastest_steps_of_each_reactant_and_ligand": {"Ti(CH3)Cl3*": [{"step": "Ti(CH3)Cl3* → Ti(CH3)Cl3(g)", "rev-vdW-DF2": [0.45, 0.45, 12.1, 12.7, 13.1], "r²SCAN+rVV10": [0.47, 0.47, 11.8, 12.4, 12.9], "optB88-vdW": [0.57, 0.57, 10.7, 11.6, 12.1], "RPBE": [-0.28, 0.0, 13.0, 13.1, 13.1], "log10_prefactor": 16.6}, {"step": "Ti(CH3)Cl3* → Ti(CH3)Cl2* + Cl*", "values": "as above"}, {"step": "Ti(CH3)Cl3* + H* → TiCl3* + CH4*", "note": "Its top is the highest of several saddles.", "rev-vdW-DF2": [-1.47, 0.21, 9.1, 9.5, 9.7], "r²SCAN+rVV10": [-1.43, 0.3, 8.1, 8.6, 9.0], "optB88-vdW": [-1.42, 0.41, 6.9, 7.7, 8.2], "RPBE": [-0.85, 0.93, 1.4, 3.1, 4.3], "bonds_at_the_saddle": "Ti–C 2.21 Å, C–H 1.55 Å", "log10_prefactor": 11.3}], "SiH4*": [{"step": "SiH4* → SiH4(g)", "rev-vdW-DF2": [0.22, 0.22, 13.0, 13.1, 13.1], "r²SCAN+rVV10": [0.21, 0.21, 13.0, 13.1, 13.1], "optB88-vdW": [0.21, 0.21, 13.0, 13.1, 13.1], "RPBE": [-0.32, 0.0, 13.0, 13.1, 13.1], "log10_prefactor": 15.0}, {"step": "SiH4* → SiH3* + H*", "values": "as above"}, {"step": "SiH4* + Cl* → SiH3* + HCl*", "note": "Its top is the highest of several saddles.", "rev-vdW-DF2": [0.51, 0.98, 3.2, 4.9, 6.0], "r²SCAN+rVV10": [0.52, 1.01, 2.9, 4.6, 5.8], "optB88-vdW": [0.55, 1.08, 2.2, 4.0, 5.3], "RPBE": [0.27, 0.91, 4.0, 5.5, 6.5], "bonds_at_the_saddle": "Si–H 2.18 Å, H–Cl 1.64 Å", "log10_prefactor": 13.5}], "CH3*": [{"step": "CH3* → CH2* + H*", "values": "as above"}, {"step": "CH3* → CH3(g)", "rev-vdW-DF2": [2.7, 2.7, -11.0, -6.2, -2.9], "r²SCAN+rVV10": [2.68, 2.68, -10.7, -6.0, -2.7], "optB88-vdW": [2.64, 2.64, -10.3, -5.7, -2.4], "RPBE": [2.16, 2.16, -5.2, -1.4, 1.2], "log10_prefactor": 17.6}]}, "the_precursor_alone": {"about": "One dose and purge of the precursor on the clean face at 400 °C, in rev-vdW-DF2's simulation.", "gases_given_off_less_taken_up_per_nm2": {"H2(g)": 6.2, "Ti(CH3)Cl3(g)": -4.1, "TiCl4(g)": 3.0, "TiCl3(g)": 0.13, "SiCl2(g)": 0.0065, "HCl(g)": 0.0057}, "left_on_each_nm2": {"Si*": 3.8, "C*": 3.5, "C2*": 0.3}, "one_of_its_routes": "1/4 TiSi2(s) + Ti(CH3)Cl3(g) → 1/2 TiSi(s) + 3/4 TiCl4(g) + 3/2 H2(g) + C*", "steps": [{"step": "Ti(CH3)Cl3(g) → Ti(CH3)Cl3*", "values": "as above"}, {"step": "Ti(CH3)Cl3* → Ti(CH3)Cl2* + Cl*", "values": "as above"}, {"step": "Ti(CH3)Cl2* → TiCl2* + CH3*", "values": "as above"}, {"step": "TiCl2* → TiCl* + Cl*", "times": "1/4", "values": "as above"}, {"step": "TiCl* → Ti* + Cl*", "times": "1/4", "values": "as above"}, {"step": "TiCl2* + Cl* → TiCl3*", "times": "3/4", "rev-vdW-DF2": [0.18, 0.63, 5.9, 7.1, 7.9], "r²SCAN+rVV10": [0.18, 0.71, 5.0, 6.3, 7.3], "optB88-vdW": [0.02, 0.45, 7.8, 8.6, 9.2], "RPBE": [0.4, 0.49, 7.4, 8.3, 9.0], "bonds_at_the_saddle": "Ti–Cl 3.35 Å", "log10_prefactor": 12.6}, {"step": "TiCl3* + Cl* → TiCl4*", "times": "3/4", "rev-vdW-DF2": [1.39, 1.39, -0.5, 2.0, 3.7], "r²SCAN+rVV10": [1.55, 1.55, -1.8, 0.9, 2.8], "optB88-vdW": [1.29, 1.31, -0.1, 2.3, 4.0], "RPBE": [0.34, 0.88, 4.5, 6.1, 7.2], "bonds_at_the_saddle": "Ti–Cl 2.37 Å", "log10_prefactor": 14.3}, {"step": "TiCl4* → TiCl4(g)", "times": "3/4", "rev-vdW-DF2": [0.44, 0.44, 11.6, 12.2, 12.6], "r²SCAN+rVV10": [0.45, 0.45, 11.5, 12.1, 12.5], "optB88-vdW": [0.56, 0.56, 10.3, 11.2, 11.7], "RPBE": [-0.24, 0.0, 13.0, 13.1, 13.1], "log10_prefactor": 16.1}, {"step": "CH3* → CH2* + H*", "values": "as above"}, {"step": "CH2* → CH* + H*", "values": "as above"}, {"step": "CH* → C* + H*", "rev-vdW-DF2": [0.19, 1.5, -1.5, 1.1, 2.9], "r²SCAN+rVV10": [0.19, 1.67, -3.3, -0.5, 1.6], "optB88-vdW": [0.15, 1.51, -1.6, 1.0, 2.8], "RPBE": [0.3, 1.57, -2.3, 0.4, 2.3], "bonds_at_the_saddle": "C–H 1.61 Å", "log10_prefactor": 14.2}, {"step": "2 H* → H2*", "times": "3/2", "values": "as above"}, {"step": "H2* → H2(g)", "times": "3/2", "values": "as above"}, {"step": "Ti* → Ti(s)", "times": "1/4", "values": "as above"}, {"step": "TiSi2(s) → TiSi(s) + Si*", "times": "1/2", "reaction_energy_eV": {"rev-vdW-DF2": 0.1, "r²SCAN+rVV10": 0.0, "optB88-vdW": -0.03, "RPBE": 0.07}}, {"step": "1/2 Ti(s) + Si* → 1/2 TiSi2(s)", "times": "1/2", "values": "as above"}]}, "by_thermodynamics": {"about": "Each reactant's most favourable overall reaction by itself or with the film, whatever its rate, among the calculated solids and this network's gases, by rev-vdW-DF2's free energy at 300 °C.", "Ti(CH3)Cl3": {"reaction": "1/4 TiSi2(s) + Ti(CH3)Cl3(g) → 1/2 SiC(s) + 1/2 TiC(s) + 3/4 TiCl4(g) + 3/2 H2(g)", "electronic energy, and free energy at 200, 300 and 400 °C with each gas at 1 bar, in eV": {"rev-vdW-DF2": [-0.47, -1.2, -1.3, -1.4], "r²SCAN+rVV10": [-0.39, -1.12, -1.22, -1.32], "optB88-vdW": [-0.52, -1.25, -1.35, -1.45], "RPBE": [0.02, -0.71, -0.81, -0.91]}, "agreement": "The functionals agree on the sign at 300 °C, where they differ by up to 0.54 eV, or 46% of its mean size."}, "SiH4": {"reaction": "SiH4(g) → Si(s) + 2 H2(g)", "electronic energy, and free energy at 200, 300 and 400 °C with each gas at 1 bar, in eV": {"rev-vdW-DF2": [-0.24, -0.74, -0.84, -0.94], "r²SCAN+rVV10": [-0.18, -0.69, -0.78, -0.88], "optB88-vdW": [-0.2, -0.7, -0.8, -0.9], "RPBE": [0.0, -0.51, -0.6, -0.7]}, "agreement": "The functionals agree on the sign at 300 °C, where they differ by up to 0.24 eV, or 32% of its mean size."}}, "decomposition_in_the_gas": {"method": "Single points in Gaussian bases in our DFT code, on PBE0-D3(BJ) structures, for the single steps that a search with the learned potential OrbMol-v2 found likeliest. Saddles have transition-state theory's rates, and bonds that break without one a ceiling, from rejoining at every collision. The rates are for 10 Pa of the vapour in 100 Pa of N2, and are forward ones alone, so less is lost where the products rejoin. Surfaces, chains and routes of several steps aren't counted, and can be far faster. Against 5 measured rates of silanes' and aluminium alkyls' eliminations at high pressure, the rates were off by a mean factor of 18.1 in ωB97M-V, 19.8 in PBE0-D3(BJ) and 86.0 in r²SCAN-D4. As free-energy barriers, in ωB97M-V, 8 differences between them of over 0.2 eV (0.68 on average) were 29% off, and 100% had the right sign. So ωB97M-V missed our pass mark (tenfold, with differences under 50% off and 85% right in sign). No transition metal's rate was checked, nor the slowing at low pressure. These rates aren't in the simulation.", "Ti(CH3)Cl3": {"fastest_at_400_°C": "Ti(CH3)Cl3 → TiCl3 + CH3", "log10 of a ceiling on the calculated channels' forward rate per second at 200, 300 and 400 °C": {"ωB97M-V": [-5.4, -1.9, 0.3], "PBE0-D3(BJ)": [-5.9, -2.3, 0.0], "r²SCAN-D4": [-7.2, -3.2, -0.7], "ωB97M(2)": [-7.0, -3.1, -0.6], "CCSD(T)": [-7.2, -3.2, -0.7]}}, "SiH4": {"fastest_at_400_°C": "SiH4 → SiH2 + H2", "doubts": ["This molecule is one of the check's. At 837 °C and high pressure, ωB97M-V's rate for single molecules is 7.4 times too slow."], "log10 of the calculated channels' forward rate per second at 200, 300 and 400 °C": {"ωB97M-V": [-13.9, -9.4, -6.3], "PBE0-D3(BJ)": [-14.8, -10.2, -6.9], "r²SCAN-D4": [-15.2, -10.5, -7.2], "ωB97M(2)": [-14.9, -10.2, -7.0], "CCSD(T)": [-14.4, -9.8, -6.7]}}}}, "simulated_growth": {"about": "Simulated every 25 °C. Growth is the metal's atoms a nm² in the last cycle, and counts from 0.15. It's unlimited, as in chemical vapour deposition, if it's over 30 or if a dose of the precursor by itself still deposits over a quarter as much after 200 to 1,900 s of it, on the shared steps, which lack any traps or routes that this cycle's add. That deposit may then still be changing, by tenfold or more. What one reactant deposits otherwise is named at about that share, and etching is a net loss of the metal. Such rates assume an endless supply of gas. Self-limited growth needn't be saturated, since the cycle may clear the residues that stop a reactant by itself. A window is where growth is self-limited, the metal's share of the deposit is within 9 at.% of the film's, the precursor doesn't go on depositing with its residues, and no foreign solid is named. One is named only if it's favoured at the end of every dose (in unlimited growth, of the precursor's), among the elements and the incomplete set of compounds, nearly all binary, that were calculated. The face also has to hold over one atom a nm² of each of its foreign elements, even if only in whole ligands, so a solid may be favoured within a window too. Of several, the one that gains most for each of its atoms is named, though another may be more stable. Here the precursor by itself gets up to 2,900 s, which end in up to 600 doses of 2 s. All four functionals put every checked deposition from a halide, a carbonyl or RuO4 too far uphill, by about half of its enthalpy's mean size, so a lack of growth, or etching, may be false even where they agree.", "doubt": "The precursor's carbon has no sink in the model's main runs, so any that stays shuts the face, and limits the growth by assumption. A lack of deposition by the precursor alone, or a window's upper end, is therefore no sign that it's stable. In the other limit, if its carbon can also become graphite with no barrier, which may be too easy, the precursor alone first goes on depositing at 200 °C in rev-vdW-DF2. Only bare C atoms and chains become graphite, so any other fragments can jam the face, and delay that by over 100 K. In optB88-vdW the equations couldn't be integrated at some temperatures up to 400 °C, which count as giving no growth. Near or below the simulated amounts of CHC*, DFT's layers rebuild the face or react, so their saturation is unsure, and a real face may go on reacting.", "rev-vdW-DF2": {"outcomes": {"50 to 75 °C": "no growth of TiSi2, with solid SiC favoured", "100 to 250 °C": "no growth of TiSi2, with solid C favoured", "275 to 475 °C": "no growth of TiSi2, with solid SiC favoured", "500 to 650 °C": "self-limited growth, with solid C favoured"}, "°C": [100, 150, 200, 250, 300, 350, 400], "Ti in a cycle": [0, 0.0052, 0, 0, 0, 0, 0], "Si in a cycle": [0, 0.01, 0, 0, 0, 0, 0], "Ti from the precursor alone, with no sink for its carbon": [0, 0, 0, 0, 0, 0, 0], "Ti from the precursor alone, if its residues can form solids, and its carbon graphite, with no barrier": [0, 0, 0.21, null, 1.2, 1.6, 1.6], "still_changing_in_the_last_cycle": "125 to 175 and 475 °C", "C left in broken ligands by its first dose": [1.4, 1.8, 2.2, 2.9, 3.4, 3.8, 4.1], "at_400_°C_where_the_cycles_give_no_growth": {"left_on_each_nm2": {"Si*": 15, "C2*": 5.2, "C*": 0.78}, "most_limiting_step": "None was found within a few cycles, but making C2H2* → C2H2(g) ten times faster both ways helps later. Over the last 20 of 200 more cycles the mean growth is 0.33 with that haste, and 0.00094 without. No other step was followed so long."}}, "r²SCAN+rVV10": {"outcomes": {"50 to 150 °C": "no growth of TiSi2, with solid SiC favoured", "175 °C": "no growth of TiSi2, with solid C favoured", "200 to 650 °C": "no growth of TiSi2, with solid SiC favoured"}, "°C": [100, 150, 200, 250, 300, 350, 400], "Ti in a cycle": [0, 0.0057, 0.0059, 0, 0, 0, 0], "Si in a cycle": [0, 0.011, 0.012, 0, 0, 0, 0], "Ti from the precursor alone, with no sink for its carbon": [0, 0, 0, 0, 0, 0, 0], "Ti from the precursor alone, if its residues can form solids, and its carbon graphite, with no barrier": [0, 0, 0, 0.16, 0.6, 0.83, 1.1], "still_changing_in_the_last_cycle": "200 °C", "C left in broken ligands by its first dose": [1.3, 1.4, 1.7, 2.2, 2.7, 3.2, 3.7], "at_400_°C_where_the_cycles_give_no_growth": {"left_on_each_nm2": {"Si*": 15, "C2*": 6.0, "C*": 0.52}, "most_limiting_step": "None was found within a few cycles, but making C2H2* → C2H2(g) ten times faster both ways helps later. Over the last 20 of 200 more cycles the mean growth is 0.00082 with that haste, and 5.1e-05 without. No other step was followed so long."}}, "optB88-vdW": {"outcomes": {"50 to 75 °C": "no growth of TiSi2, with solid SiC favoured", "100 to 200 °C": "no growth of TiSi2, with solid C favoured", "225 °C": "the equations couldn't be integrated", "250 °C": "no growth of TiSi2, with solid C favoured", "275 to 475 °C": "no growth of TiSi2, with solid SiC favoured", "500 to 525 °C": "no growth of TiSi2, with solid C favoured", "550 to 650 °C": "self-limited growth, with solid C favoured"}, "°C": [100, 150, 200, 250, 300, 350, 400], "Ti in a cycle": [0, 0, 0, 0, 0, 0, 0], "Si in a cycle": [0.0067, 0.0071, 0.0054, 0.0066, 0.0071, 0.0066, 0.0056], "Ti from the precursor alone, with no sink for its carbon": [0, 0, 0, 0, 0, 0, 0], "Ti from the precursor alone, if its residues can form solids, and its carbon graphite, with no barrier": [0, 0, 0.28, 1.7, 7.5, 21, 19], "still_changing_in_the_last_cycle": "125 to 175 °C", "C left in broken ligands by its first dose": [2.7, 3.1, 3.3, 3.9, 4.1, 4.3, 4.5], "at_400_°C_where_the_cycles_give_no_growth": {"left_on_each_nm2": {"Si*": 15, "C2*": 3.0, "C*": 1.9}, "most_limiting_step": "None was found within a few cycles, but making C2H2* → C2H2(g) ten times faster both ways helps later. Over the last 20 of 200 more cycles the mean growth is 0.1 with that haste, and 0.0014 without. No other step was followed so long."}}, "RPBE": {"outcomes": {"50 to 650 °C": "no growth of TiSi2"}, "°C": [100, 150, 200, 250, 300, 350, 400], "Ti in a cycle": [0, 0, 0, 0, 0, 0, 0], "Si in a cycle": [0, 0, 0, 0, 0.017, 0, 0], "Ti from the precursor alone, with no sink for its carbon": [0, 0, 0, 0, 0, 0, 0], "Ti from the precursor alone, if its residues can form solids, and its carbon graphite, with no barrier": [0, 0, 0, 0, 0, 0, 0], "still_changing_in_the_last_cycle": "325 °C", "C left in broken ligands by its first dose": [0, 0, 0, 0, 0, 0, 0], "at_400_°C_where_the_cycles_give_no_growth": {"left_on_each_nm2": {"Si*": 9.9}, "most_limiting_step": "Ti(CH3)Cl3* → Ti(CH3)Cl2* + Cl*, in the dose and purge of Ti(CH3)Cl3. Its barrier on the bare face is 0.36 eV. Made ten times faster both ways, it raises the growth a few cycles later from 0.00011 to 0.0006, the most of 17 tried that pile up no residue. Over the last 20 of 200 more cycles the mean growth is 0.0005 with that haste, and 0.00011 without."}}, "rev-vdW-DF2, if every adsorbate crowds every other": {"50 °C": "no growth of TiSi2, with solid SiC favoured", "75 to 300 °C": "no growth of TiSi2", "325 to 650 °C": "no growth of TiSi2; the precursor by itself deposits more if its residues can form TiC"}, "rev-vdW-DF2, if a metal atom can join or leave the film with one halogen, as at a kink": {"50 °C": "no growth of TiSi2, with solid SiC favoured", "75 to 275 °C": "no growth of TiSi2, with solid C favoured", "300 to 375 °C": "no growth of TiSi2, with solid SiC favoured", "400 to 425 °C": "no growth of TiSi2, with solid C favoured", "450 to 650 °C": "self-limited growth, with solid C favoured"}}, "one_simulated_cycle": {"about": "Cycle 100 of rev-vdW-DF2's simulation at 500 °C, on each nm². Only the largest amounts are given.", "doses": [{"dose": "Ti(CH3)Cl3", "gases_given_off_less_taken_up": {"H2(g)": 0.34, "Ti(CH3)Cl3(g)": -0.25, "SiCl2(g)": 0.23, "TiCl3(g)": 0.065, "C2H2(g)": 0.032, "TiCl4(g)": 0.025}, "left_after_its_purge": {"Si*": 14, "C2*": 2.8, "C*": 2.0}, "change_in_solids": {"TiSi2(s)": 0.16}}, {"dose": "SiH4", "gases_given_off_less_taken_up": {"H2(g)": 0.99, "SiH4(g)": -0.54, "C2H2(g)": 0.092}, "left_after_its_purge": {"Si*": 15, "C2*": 2.7, "C*": 2.1}, "change_in_solids": {}}]}, "simulated_window_up_to_400_°C": {"rev-vdW-DF2": "none", "r²SCAN+rVV10": "none", "optB88-vdW": "none", "RPBE": "none", "agreement": "No functional has one.", "rev-vdW-DF2, if every adsorbate crowds every other": "none", "rev-vdW-DF2, if a metal atom can join or leave the film with one halogen, as at a kink": "none"}}